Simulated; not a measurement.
{"material": "amorphous Ge₂₇Se₄₅Te₂₈", "nominal_atomic_percent": {"Ge": 27.0, "Se": 45.0, "Te": 28.0}, "how_its_cells_were_made": "A learned potential (a NEP) cooled 6 melts of about 100 atoms (starting temperature 1200 K) at 0.7 K/ps, under 0.3 GPa, and another, PET-MAD, annealed them. VASP, in r²SCAN+rVV10 without spin, then relaxed each glass's atoms and volume at 0 K. The melts were cooled under a load, which was chosen to bring six trial glasses near their measured densities. So fast a quench leaves more disorder than a real glass has, and the composition may really crystallise or unmix.", "cell": "Number 4 of 6. One cell's values scatter about the glass's.", "atoms_in_the_cell": {"Ge": 27, "Se": 45, "Te": 28}, "structure": {"method": "A learned potential's quench, last relaxed in r²SCAN+rVV10 by our DFT code.", "cubic_cell_side_angstrom": 14.902, "positions_angstrom": {"Ge": [[6.84, 12.14, 8.26], [9.04, 7.38, 5.57], [11.45, 14.24, 6.53], [12.04, 2.16, 13.71], [1.94, 5.95, 13.13], [1.03, 11.51, 1.03], [0.43, 5.91, 8.04], [9.84, 13.02, 9.46], [1.9, 12.76, 4.19], [4.74, 4.84, 7.02], [9.22, 4.01, 11.98], [2.78, 4.26, 4.0], [0.9, 12.47, 13.01], [4.81, 13.47, 10.18], [3.47, 3.86, 10.58], [0.85, 6.97, 4.38], [1.38, 12.76, 9.9], [7.24, 1.95, 1.98], [5.36, 6.73, 5.55], [0.18, 3.37, 0.38], [12.96, 11.34, 8.28], [8.78, 6.81, 13.11], [6.58, 10.15, 5.24], [0.13, 3.12, 11.65], [3.87, 10.84, 3.0], [9.31, 1.68, 4.27], [7.05, 3.92, 9.22]], "Se": [[2.7, 10.66, 5.05], [1.95, 13.45, 14.89], [7.2, 5.03, 12.72], [1.58, 2.59, 9.84], [3.66, 4.36, 12.86], [5.32, 11.16, 9.79], [10.75, 14.66, 4.28], [0.43, 11.47, 8.15], [8.89, 9.73, 5.34], [6.8, 0.15, 0.52], [6.62, 14.43, 8.95], [14.79, 12.18, 3.0], [6.03, 9.88, 2.94], [0.93, 1.97, 13.54], [9.54, 14.75, 7.85], [8.91, 11.01, 8.64], [6.26, 12.37, 5.96], [14.39, 8.05, 2.68], [2.7, 9.8, 1.2], [5.4, 2.5, 10.33], [9.05, 2.87, 9.89], [12.02, 11.97, 6.16], [2.39, 8.15, 12.43], [9.55, 2.58, 2.09], [0.41, 4.65, 3.84], [14.44, 10.88, 14.19], [3.65, 2.73, 2.36], [12.14, 12.8, 9.99], [0.69, 1.74, 2.07], [1.94, 14.61, 5.6], [7.0, 1.07, 4.17], [9.44, 6.66, 7.84], [0.65, 7.88, 6.47], [14.83, 5.46, 11.96], [14.87, 13.96, 11.42], [5.26, 8.79, 6.69], [9.67, 2.39, 13.65], [7.34, 6.22, 4.35], [10.61, 5.92, 11.83], [2.46, 11.39, 11.55], [12.81, 3.97, 0.15], [3.78, 13.19, 2.75], [6.56, 3.26, 6.99], [2.99, 14.02, 8.75], [2.86, 3.63, 6.28]], "Te": [[11.48, 8.46, 0.22], [12.52, 14.75, 14.84], [5.68, 4.01, 1.5], [12.83, 5.0, 7.75], [4.37, 14.19, 12.65], [9.39, 6.79, 0.74], [11.22, 6.81, 4.27], [4.97, 8.21, 12.2], [7.19, 6.57, 9.02], [12.72, 9.21, 4.17], [9.94, 3.39, 6.09], [10.86, 10.63, 1.77], [13.82, 7.47, 9.77], [8.14, 9.11, 12.03], [8.88, 11.9, 0.23], [1.36, 5.7, 0.73], [12.62, 2.35, 11.16], [3.95, 6.02, 9.23], [10.59, 12.15, 12.99], [3.58, 6.74, 3.53], [12.02, 8.95, 8.29], [13.2, 0.82, 2.4], [13.37, 0.55, 7.79], [6.13, 1.36, 13.19], [8.91, 13.92, 11.68], [6.48, 9.97, 13.99], [14.68, 1.27, 5.52], [12.61, 3.61, 5.28]]}}, "density": {"method": "The volume that VASP's r²SCAN+rVV10 gave after the learned potential's quench.", "known_error": "It was about 4% under the measured density in 32 chalcogenide glasses and films.", "g_per_cm3": 4.56}, "thermal_conductivity": {"method": "Calculated by the harmonic theory of Allen and Feldman, in r²SCAN+rVV10 without spin, by our plane-wave PAW DFT code. That relaxed the cell's atoms again at its volume, to 0.003 eV/Å, and found its force constants by perturbation theory, at 300 eV and Γ. They were interpolated to 4×4×4 wavevectors, with the long-ranged forces of the Born charges. A mode's diffusivity sums its couplings to the others by the heat flux, and we gave that sum's delta function a Gaussian's standard deviation of 0.35 meV, which is four spacings of the lower half of the modes. The modes have Bose–Einstein statistics, and the structure is frozen at every temperature. Anharmonicity, the long free paths of sound waves, any electrons' heat and a film's interfaces are left out.", "known_error": "It usually reads low, and it failed its check on changes. For about 35 chalcogenide glasses and films at room temperature, it gave a median of about 0.75 of the measured value, and 0.6 to 1.15 for eight in ten. Most bulk selenides read about 0.7, as did Ge₂Sb₂Te₅, the best-measured film, while one laboratory's films and two Te-rich glasses mostly read high. It followed the changes among bulk Ge–Ga–Se glasses, but among like tellurides it did worse than assuming none. Other temperatures are unchecked, and many such glasses soften or crystallise below 600 K.", "at_300_k_w_per_m_k": 0.134, "along_x_y_and_z_at_300_k_w_per_m_k": [0.157, 0.102, 0.144], "by_temperature_w_per_m_k": {"100 K": 0.122, "150 K": 0.129, "200 K": 0.132, "250 K": 0.134, "300 K": 0.134, "400 K": 0.135, "500 K": 0.136, "600 K": 0.136}}, "dielectric_response": {"method": "Perturbation theory in r²SCAN+rVV10 by our DFT code, on one shifted k-point, with the ions' part from the harmonic modes at Γ. One soft mode can dominate that part in a cell.", "known_error": "These weren't checked against measurements, and defect levels in a quenched cell's gap can inflate them. In 99 chalcogenide cells the electronic constant was a median 6% above that of a method in VASP, and the static one 9%. In this cell, the program warned that the k-points may be too few for this response.", "electronic_dielectric_constant": 8.35, "static_dielectric_constant": 12.4, "mean_born_charges_e": {"Ge": 2.37, "Se": -1.36, "Te": -0.09}}, "run_times": ["r²SCAN+rVV10 relaxation, perturbation theory with a field and Allen–Feldman sums in our DFT code (100 atoms): 2,492 s on 16 vCPUs (AMD EPYC)."]}